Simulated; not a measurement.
{"formula": "ZrAu2Zn", "space_group": "Pmmn", "property": "orbital make-up of the electronic states", "method": {"name": "r²SCAN, with Löwdin's projections of the states", "program": "our DFT code", "known_error": "In our tests on 61 crystals, our DFT code and VASP agreed within 0.05 eV on a centre and 1 point on a share nine times in ten, but another choice of orbitals often changes a share by 10 to 60% of itself, and typically moves a centre by 0.1 eV, or by 0.3 for an early metal's d and 0.7 for a metal's p."}, "notes": ["Our DFT code projects the states on free atoms' orbitals, made orthogonal by Löwdin's method, and our own script averages over energy, so counts and shares are approximate.", "A shell's centre is the mean energy of the middle 80% of its filled states, over all its element's atoms, and its marks are the means around their 10% and 90% points. Its count includes its share of the bonds, so a formally empty shell has one too.", "In our tests against measurement (in arXiv:1505.05245 and arXiv:2007.11150), r²SCAN put the d states of Zn and Cd 1.6 to 3.2 eV too high.", "Energies are from the Fermi level, and states are counted down to −12 eV, or −17 for Zr 4d and Zn 3d. A shell may have gaps between its marks, so its centre is a mean and needn't be a level. Weight in a distant band can pull a mark far out, and the centre too.", "Densities of states are of both spins, and are converged to about 5%, except beside narrow peaks and in dips. Those at the Fermi level are averaged over about 0.1 eV, so beside a steep edge they take in its tail.", "The rest of the states lies in shells that aren't named, such as most elements' outer s, or in no orbital, as between the atoms. Most metals' empty p shells aren't projected on, so their neighbours' counts and shares take in part of that weight.", "These states are calculated without spin–orbit coupling, which would split Au 5d."], "values": {"filled_shells": {"Zr 4d": {"electrons_per_atom": 3.4, "centre_eV": -2.74, "lower_mark_eV": -6.5, "upper_mark_eV": -0.3}, "Au 5d": {"electrons_per_atom": 9.6, "centre_eV": -5.16, "lower_mark_eV": -6.5, "upper_mark_eV": -3.8}, "Zn 3d": {"electrons_per_atom": 10.0, "centre_eV": -7.55, "lower_mark_eV": -7.7, "upper_mark_eV": -6.7}}, "states_at_the_fermi_level_per_eV_per_atom": 0.38, "mean_states_per_eV_per_atom_in_ranges_from_the_fermi_level": {"−1.5 to 0 eV": 0.46, "−0.3 to 0 eV": 0.52, "0 to 0.3 eV": 0.32, "0 to 1.5 eV": 0.38}, "shares_at_the_fermi_level_percent": {"Zr 4d": 59, "Au 5d": 12, "the rest": 29}, "states_at_the_fermi_level_per_eV_per_atom_of_its_element": {"Zr 4d": 0.89, "Au 5d": 0.09, "Zn 3d": 0.006}}, "structure": {"origin_choice": 2, "cell": {"a": 4.677, "b": 6.468, "c": 4.696}, "sites": [["Zr", "2a", 0.25, 0.25, 0.2245], ["Au", "4e", 0.25, 0.5002, 0.7212], ["Zn", "2b", 0.25, 0.75, 0.2293]], "relaxed_in": "r²SCAN", "starting_structure": "a guess, made by putting other elements into another crystal's structure, and relaxing or resizing it with learned potentials"}, "ground_state": {"method": "r²SCAN", "program": "our DFT code", "energy_above_hull_meV_per_atom": 0, "magnetic_order": "none"}, "notes_on_the_results": {"notes": ["Within 1.5 eV of the Fermi level the density of states, per eV and atom and averaged over about 0.1 eV, is highest (0.76) at the upper end of that range. Within 1.5 eV of the Fermi level it is lowest (0.25) at +0.65 eV."]}, "run_times": {"this_property": ["Our DFT code, r²SCAN single point with density of states (8 atoms, 384 k-points, 1,960-point k-mesh for the density of states): 16 s on 16 vCPUs (AMD EPYC)."]}}